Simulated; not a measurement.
{"series": "ZnO with n Ca on cation sites, in a cell of 48 formula units, as a film at -2% strain", "what_changes": "the number n", "about": "These values are gathered from the members' own records, and the series may have further members that aren't given here. A pair of members is compared in the methods that have both. The methods disagree on it if two put it in opposite orders, each by more than any stated margin, and it's otherwise too close to tell if one is within that margin. Signs are counted likewise. A percentage is null where the mean size is within the margin. Agreement between methods doesn't show that they're right.", "quantities": [{"quantity": "the wurtzite phase's gap, in eV", "methods_and_checks": ["DFT, from structures that the learned potential PET-MAD proposed. Each semilocal functional has its own relaxations, and any other method is a single point on those of r²SCAN+rVV10. A film is a bulk cell, strained from its own composition's stress-free wurtzite phase. The gap counts a defect's level. The nearest checks against measurements follow. The HSE06 gap, against AlScN, AlBN, AlYN and ZnMgO films: 12% off on 13 values (mark 10%); the changes are 39% off; 7 of 8 go the right way. This missed our marks."], "members": [{"member": "n = 0 (Zn48O48)", "r²SCAN+rVV10": 1.19, "r²SCAN": 1.23, "PBEsol": 0.69, "LDA": 0.78, "HSE06": 2.54, "G₀W₀@r²SCAN": 3.07}, {"member": "n = 4 (Zn44Ca4O48)", "r²SCAN+rVV10": 1.42, "r²SCAN": 1.47, "PBEsol": 0.94, "LDA": 1.03, "HSE06": 2.76}, {"member": "n = 12 (Zn36Ca12O48)", "r²SCAN+rVV10": 1.88, "r²SCAN": 1.92, "PBEsol": 1.42, "LDA": 1.5, "HSE06": 3.18}], "agreement": {"margin": 0.03, "all methods": {"on_each_member's_sign": {"agree": 3, "disagree": 0}, "on_each_pair's_order": {"agree": 3, "disagree": 0}}, "r²SCAN against r²SCAN+rVV10": {"on_each_member's_sign": {"agree": 3, "disagree": 0}, "on_each_pair's_order": {"agree": 3, "disagree": 0}, "mean_difference": 0.0433, "mean_absolute_difference_as_percent_of_the_mean_size": 2.9, "mean_absolute_difference_in_changes_between_members_as_percent_of_their_mean_size": 1.4}, "PBEsol against r²SCAN+rVV10": {"on_each_member's_sign": {"agree": 3, "disagree": 0}, "on_each_pair's_order": {"agree": 3, "disagree": 0}, "mean_difference": -0.48, "mean_absolute_difference_as_percent_of_the_mean_size": 32.1, "mean_absolute_difference_in_changes_between_members_as_percent_of_their_mean_size": 5.8}, "LDA against r²SCAN+rVV10": {"on_each_member's_sign": {"agree": 3, "disagree": 0}, "on_each_pair's_order": {"agree": 3, "disagree": 0}, "mean_difference": -0.393, "mean_absolute_difference_as_percent_of_the_mean_size": 26.3, "mean_absolute_difference_in_changes_between_members_as_percent_of_their_mean_size": 4.3}, "HSE06 against r²SCAN+rVV10": {"on_each_member's_sign": {"agree": 3, "disagree": 0}, "on_each_pair's_order": {"agree": 3, "disagree": 0}, "mean_difference": 1.33, "mean_absolute_difference_as_percent_of_the_mean_size": 88.9, "mean_absolute_difference_in_changes_between_members_as_percent_of_their_mean_size": 7.2}}}, {"quantity": "the barrier to uniform reversal by the layered hexagonal structure, in meV per formula unit", "methods_and_checks": ["DFT, from structures that the learned potential PET-MAD proposed. Each semilocal functional has its own relaxations, and any other method is a single point on those of r²SCAN+rVV10. A film is a bulk cell, strained from its own composition's stress-free wurtzite phase. A barrier is its top over the starting state, so it leaves out the larger climb from any lower structure on the way. Barriers have no measured values. The nearest checks against measurements follow, for r²SCAN+rVV10. The steepest slope of a uniform reversal's energy against its polarisation, in stress-free cells, against alloy films' coercive fields: 4.0 times as large on 9 values (mark 50%). This missed our marks. In clamped AlScN it's 6 times. Films switch by nuclei and moving walls. That slope's relative changes, against those of coercive fields: the changes are 39% off; 12 of 14 go the right way. This met our marks."], "members": [{"member": "n = 0 (Zn48O48)", "r²SCAN+rVV10": 385.1, "r²SCAN": 372.6, "PBEsol": 367.3, "LDA": 404.8, "HSE06": 411.2, "RPA@r²SCAN": 415.8}, {"member": "n = 4 (Zn44Ca4O48)", "r²SCAN+rVV10": 318.6, "r²SCAN": 307.8, "PBEsol": 296.9, "LDA": 321.2, "HSE06": 334.4}, {"member": "n = 12 (Zn36Ca12O48)", "r²SCAN+rVV10": 177.3, "r²SCAN": 220.1, "PBEsol": 221.0, "LDA": 206.7, "HSE06": 278.5}], "agreement": {"margin": 2.0, "all methods": {"on_each_member's_sign": {"agree": 3, "disagree": 0}, "on_each_pair's_order": {"agree": 3, "disagree": 0}}, "r²SCAN against r²SCAN+rVV10": {"on_each_member's_sign": {"agree": 3, "disagree": 0}, "on_each_pair's_order": {"agree": 3, "disagree": 0}, "mean_difference": 6.5, "mean_absolute_difference_as_percent_of_the_mean_size": 7.5, "mean_absolute_difference_in_changes_between_members_as_percent_of_their_mean_size": 26.6}, "PBEsol against r²SCAN+rVV10": {"on_each_member's_sign": {"agree": 3, "disagree": 0}, "on_each_pair's_order": {"agree": 3, "disagree": 0}, "mean_difference": 1.4, "mean_absolute_difference_as_percent_of_the_mean_size": 9.4, "mean_absolute_difference_in_changes_between_members_as_percent_of_their_mean_size": 31.5}, "LDA against r²SCAN+rVV10": {"on_each_member's_sign": {"agree": 3, "disagree": 0}, "on_each_pair's_order": {"agree": 3, "disagree": 0}, "mean_difference": 17.2, "mean_absolute_difference_as_percent_of_the_mean_size": 5.9, "mean_absolute_difference_in_changes_between_members_as_percent_of_their_mean_size": 12.9}, "HSE06 against r²SCAN+rVV10": {"on_each_member's_sign": {"agree": 3, "disagree": 0}, "on_each_pair's_order": {"agree": 3, "disagree": 0}, "mean_difference": 47.7, "mean_absolute_difference_as_percent_of_the_mean_size": 16.2, "mean_absolute_difference_in_changes_between_members_as_percent_of_their_mean_size": 41.1}}}, {"quantity": "the barrier on the lowest free path found, in meV per formula unit", "methods_and_checks": ["DFT, from structures that the learned potential PET-MAD proposed. Each semilocal functional has its own relaxations, and any other method is a single point on those of r²SCAN+rVV10. A film is a bulk cell, strained from its own composition's stress-free wurtzite phase. A barrier is its top over the starting state, so it leaves out the larger climb from any lower structure on the way. On a free path the rows of atoms needn't reverse in step, so its barrier depends on the cell's size. The main method is r²SCAN+rVV10. The other methods have only the saddle that is highest in the main one. Barriers have no measured values. The nearest checks against measurements follow, for r²SCAN+rVV10. The steepest slope of a uniform reversal's energy against its polarisation, in stress-free cells, against alloy films' coercive fields: 4.0 times as large on 9 values (mark 50%). This missed our marks. In clamped AlScN it's 6 times. Films switch by nuclei and moving walls. That slope's relative changes, against those of coercive fields: the changes are 39% off; 12 of 14 go the right way. This met our marks."], "members": [{"member": "n = 0 (Zn48O48)", "r²SCAN+rVV10": 80.5, "r²SCAN": 73.1, "PBEsol": 70.3, "LDA": 79.7, "HSE06": 67.6}, {"member": "n = 4 (Zn44Ca4O48)", "r²SCAN+rVV10": 64.9, "r²SCAN": 58.1, "PBEsol": 55.9, "LDA": 64.2, "HSE06": 51.9}, {"member": "n = 12 (Zn36Ca12O48)", "r²SCAN+rVV10": 49.6, "r²SCAN": 44.8, "PBEsol": 44.5, "LDA": 50.6, "HSE06": 41.4}], "agreement": {"margin": 2.0, "all methods": {"on_each_member's_sign": {"agree": 3, "disagree": 0}, "on_each_pair's_order": {"agree": 3, "disagree": 0}}, "r²SCAN against r²SCAN+rVV10": {"on_each_member's_sign": {"agree": 3, "disagree": 0}, "on_each_pair's_order": {"agree": 3, "disagree": 0}, "mean_difference": -6.33, "mean_absolute_difference_as_percent_of_the_mean_size": 9.7, "mean_absolute_difference_in_changes_between_members_as_percent_of_their_mean_size": 8.4}, "PBEsol against r²SCAN+rVV10": {"on_each_member's_sign": {"agree": 3, "disagree": 0}, "on_each_pair's_order": {"agree": 3, "disagree": 0}, "mean_difference": -8.1, "mean_absolute_difference_as_percent_of_the_mean_size": 12.5, "mean_absolute_difference_in_changes_between_members_as_percent_of_their_mean_size": 16.5}, "LDA against r²SCAN+rVV10": {"on_each_member's_sign": {"agree": 3, "disagree": 0}, "on_each_pair's_order": {"agree": 3, "disagree": 0}, "mean_difference": -0.167, "mean_absolute_difference_as_percent_of_the_mean_size": 1.3, "mean_absolute_difference_in_changes_between_members_as_percent_of_their_mean_size": 5.8}, "HSE06 against r²SCAN+rVV10": {"on_each_member's_sign": {"agree": 3, "disagree": 0}, "on_each_pair's_order": {"agree": 3, "disagree": 0}, "mean_difference": -11.4, "mean_absolute_difference_as_percent_of_the_mean_size": 17.5, "mean_absolute_difference_in_changes_between_members_as_percent_of_their_mean_size": 15.5}}}, {"quantity": "the polarisation that reverses by the layered hexagonal structure, in μC/cm²", "methods_and_checks": ["DFT, from structures that the learned potential PET-MAD proposed. Each semilocal functional has its own relaxations, and any other method is a single point on those of r²SCAN+rVV10. A film is a bulk cell, strained from its own composition's stress-free wurtzite phase. The nearest checks against measurements follow, for r²SCAN+rVV10. The polarisation, against the remanent one of AlScN, AlBN, AlYN, AlGdN, GaScN and ZnMgO films: 7% off on 15 values (mark 10%); the changes are 37% off; 6 of 6 go the right way. This met our marks."], "members": [{"member": "n = 0 (Zn48O48)", "r²SCAN+rVV10": 94.5, "r²SCAN": 93.6, "PBEsol": 94.4, "LDA": 97.3}, {"member": "n = 4 (Zn44Ca4O48)", "r²SCAN+rVV10": 90.2, "r²SCAN": 89.4, "PBEsol": 90.4, "LDA": 93.1}, {"member": "n = 12 (Zn36Ca12O48)", "r²SCAN+rVV10": 80.5, "r²SCAN": 80.5, "PBEsol": 82.0, "LDA": 84.0}], "agreement": {"margin": 0.3, "all methods": {"on_each_member's_sign": {"agree": 3, "disagree": 0}, "on_each_pair's_order": {"agree": 3, "disagree": 0}}, "r²SCAN against r²SCAN+rVV10": {"on_each_member's_sign": {"agree": 3, "disagree": 0}, "on_each_pair's_order": {"agree": 3, "disagree": 0}, "mean_difference": -0.567, "mean_absolute_difference_as_percent_of_the_mean_size": 0.6, "mean_absolute_difference_in_changes_between_members_as_percent_of_their_mean_size": 6.4}, "PBEsol against r²SCAN+rVV10": {"on_each_member's_sign": {"agree": 3, "disagree": 0}, "on_each_pair's_order": {"agree": 3, "disagree": 0}, "mean_difference": 0.533, "mean_absolute_difference_as_percent_of_the_mean_size": 0.7, "mean_absolute_difference_in_changes_between_members_as_percent_of_their_mean_size": 11.4}, "LDA against r²SCAN+rVV10": {"on_each_member's_sign": {"agree": 3, "disagree": 0}, "on_each_pair's_order": {"agree": 3, "disagree": 0}, "mean_difference": 3.07, "mean_absolute_difference_as_percent_of_the_mean_size": 3.5, "mean_absolute_difference_in_changes_between_members_as_percent_of_their_mean_size": 5.0}}}]}